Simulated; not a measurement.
{"formula": "Sn4SbSe7", "space_group": "Cm", "property": "Bader charges", "method": {"name": "r²SCAN+rVV10, with Bader's analysis of the density", "program": "our DFT code", "known_error": "In our tests on over 100 crystals, our DFT code's and VASP's mean charges of an element differed by 0.01 e in the median, and by about 0.3 e at most, in perchlorates, where our DFT code's match a calculation with all the electrons."}, "notes": ["Sites are numbered by element in the order of the structure's list, and are given only where an element's atoms differ by 0.05 e or more.", "A Bader charge is not an oxidation state: in a salt it's usually smaller, and in an alloy it also counts how the atoms share the space.", "Our own script averages the atoms' charges, and gives any maximum of the density on a bond between two like atoms of a non-metal or metalloid to those atoms.", "Electrons between the atoms, as in an electride, count as an atom's unless the density has a maximum there.", "The values leave out spin–orbit coupling."], "values": {"mean_charges_e": {"Sn": 1.08, "Sb": 1.01, "Se": -0.76}, "charges_of_unlike_sites_e": {"Sn1": 1.29, "Sn2": 1.16, "Sn3": 0.94, "Sn4": 0.94, "Se1": -0.78, "Se2": -0.69, "Se3": -0.8, "Se4": -0.78, "Se5": -0.79, "Se6": -0.71, "Se7": -0.79}, "mean_basin_volumes_Å3": {"Sn": 21.9, "Sb": 22.3, "Se": 30.5}}, "structure": {"cell": {"a": 12.945, "b": 4.109, "c": 12.549, "beta": 104.38}, "sites": [["Sn", "2a", 0, 0, 0], ["Sn", "2a", 0.1109, 0, 0.4336], ["Sn", "2a", 0.3367, 0, 0.1902], ["Sn", "2a", 0.6714, 0, 0.8301], ["Sb", "2a", 0.8621, 0, 0.5622], ["Se", "2a", 0.0173, 0, 0.7934], ["Se", "2a", 0.2543, 0, 0.6376], ["Se", "2a", 0.3507, 0, 0.9676], ["Se", "2a", 0.4833, 0, 0.4808], ["Se", "2a", 0.6491, 0, 0.0457], ["Se", "2a", 0.725, 0, 0.3643], ["Se", "2a", 0.9886, 0, 0.2122]], "relaxed_in": "r²SCAN+rVV10", "starting_structure": "a calculated one from the Alexandria database"}, "ground_state": {"method": "r²SCAN+rVV10", "program": "our DFT code", "energy_above_hull_meV_per_atom": 39, "magnetic_order": "none"}, "run_times": {"this_property": ["Our DFT code, r²SCAN+rVV10 single point with Bader charges (12 atoms, 288 k-points): 67 s on 16 vCPUs (Intel Xeon)."]}}